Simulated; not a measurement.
{"material": "amorphous SiO₂/largely crystalline HfO₂ with an oxide layer of 50% Dy and 50% Pr", "family": "dipole layers between amorphous silica and largely crystalline hafnia", "design": {"dopant": "Pr", "codopant": "Dy", "share": 50}, "added_cations_1e14_per_cm2": {"Dy": 3.63, "Pr": 3.63}, "method": "Learned potentials made this structure. NEP89 quenched the two films, and PET-MAD relaxed them, and then, with every mass set to 25 u, melted the middle of the stack at 5000 K, held it at 3200 K for 4.5 ps, cooled it to 1400 K in 9 ps and then to 100 K, and relaxed it. r²SCAN in our DFT code at 500 eV (PAW, Γ point, dipole correction) then relaxed it for up to 12 steps, towards 0.12 eV/Å. Atoms tagged 0 stayed where the potentials put them, and those tagged 2 moved as one body. The undoped stacks' and crystalline oxides' values were calculated beforehand in our DFT code, with the same PAW files. A threshold shift is the vacuum step of a blank, which is the same stack with a layer of HfO₂, less this stack's. The learned potential is poor for open 4f shells, so it melted Y in place of Dy, and only the DFT relaxation tells the two apart. There Dy is trivalent, with its 4f electrons held in the core, so their levels are left out of the gap. The learned potential is poor for open 4f shells, so it melted La in place of Pr, and only the DFT relaxation tells the two apart. There Pr is trivalent, with its 4f electrons held in the core, so their levels are left out of the gap.", "check_against_measurements": "This method missed its check: for six elements, differences between mean shifts were 0.32 V off, where 0.25 was allowed and predicting no change gives 0.44. That supports a large change's direction, and not its size. The other quantities are unchecked. Measured with Dy alone, in other stacks: about −0.25 V from a 1 nm cap, of which an unknown share reached the interface (Van Elshocht et al., Journal of Vacuum Science and Technology B 27, 209, 2009). No measured shift was compared for Pr.", "limits": "There is no silicon channel, gate metal or fixed charge, and the layer was put at the interface by hand. The potentials have no explicit long-range electrostatics. PET-MAD's energies favour large dipoles more than r²SCAN's do, so it probably exaggerates differences between layers. The slab's free faces can set its gap. The melt's height is fixed by an assumed volume for each oxide, which the added thickness mostly repeats.", "note": "This is one small glass. Its step scatters from glass to glass by 0.6 to 1.2 V, depending on the layer, so only the mean of many is a prediction. A state's shares are as our DFT code divides it among the atoms, and another division would give other shares.", "caution": "Some of these results are doubtful; see the notes after them.", "zero_of_the_shifts": "The blank only adds HfO₂ to HfO₂, which should shift nothing, yet its vacuum step lies 0.26 ± 0.05 V from that of the stack with no layer, for an unknown cause. So the zero of these shifts is unsure by about that much, and those from the blank were mostly more negative than the measured ones.", "threshold_shift_of_all_cells_V": {"mean": -0.549, "standard_error": 0.068, "cells": 128, "mean_from_the_stack_with_no_layer": -0.284}, "r2SCAN": {"vacuum_step_hafnia_less_silica_eV": -1.732, "slab_gap_eV": 4.366, "highest_filled_state_shares": {"O": 0.95, "Si": 0.03, "Hf": 0.0, "Dy": 0.0, "Pr": 0.02}, "lowest_empty_state_shares": {"O": 0.4, "Si": 0.0, "Hf": 0.6, "Dy": 0.0, "Pr": 0.0}, "threshold_shift_V": 0.456, "largest_force_left_eV_per_angstrom": 0.075, "dopants": {"Dy": {"effective_coordination_number": 5.72, "oxygen_bond_angstrom": 2.295, "share_of_its_oxygens_on_Si": 0.44, "share_of_its_oxygens_on_Hf": 0.5}, "Pr": {"effective_coordination_number": 5.95, "oxygen_bond_angstrom": 2.44, "share_of_its_oxygens_on_Si": 0.8, "share_of_its_oxygens_on_Hf": 0.35}}, "Si_O_Si_bridges": 39, "oxygens_on_one_Si": 18, "O_O_bonds": 0}, "structure_from_the_learned_potentials": {"cell_angstrom": [10.5, 10.5, 29.0], "elements": "O O O O O O Si O Si Si Si O O O O O Si Si Si O O O O O O Si Si Si O O O Si O O O O Si O O O O Si O O O O Si Si O O Si Si O O Si O O O O O Si Si Si Si O O O Si O O O Si O O Hf O O Hf Hf Hf O O O Hf O O O O Hf O O O Hf O O Hf O O O O Hf O Hf O O Hf O O O O O O Hf Hf Hf O Hf Hf O O O Hf Hf O Hf O O O Hf O Hf O O O O O O O O Hf Hf O O Hf O Dy O Dy O O Pr O O Pr O Pr O O O O Dy Dy O Pr", "tags": "01000110010010111010110110011101111010000110111101110000110000011010101022221112112112212212212122211122122221112211111112221112121121212122221111111111111111111111", "positions_angstrom": [[2.609, 7.785, 8.144], [6.683, 5.968, 16.426], [5.663, 5.964, 8.36], [4.306, 8.141, 6.195], [8.296, 1.01, 6.032], [6.48, 6.116, 11.816], [7.44, 2.205, 13.996], [8.242, 5.737, 7.355], [5.286, 4.387, 8.294], [7.883, 6.481, 11.17], [10.488, 8.053, 6.309], [6.395, 3.799, 7.285], [10.456, 3.276, 12.356], [2.153, 3.563, 5.575], [5.111, 3.809, 9.818], [1.285, 9.826, 9.236], [10.276, 4.674, 11.552], [8.825, 5.439, 5.869], [1.279, 8.237, 8.944], [3.838, 4.085, 7.632], [2.521, 3.578, 9.623], [8.638, 7.544, 12.116], [0.274, 1.742, 5.865], [3.653, 2.838, 11.797], [4.765, 0.679, 12.886], [6.728, 1.001, 6.362], [0.624, 3.317, 6.11], [1.779, 8.897, 14.197], [7.832, 6.875, 9.611], [9.708, 10.434, 10.765], [6.477, 1.127, 7.99], [5.425, 0.464, 9.069], [8.716, 5.091, 11.566], [4.15, 1.419, 9.432], [9.058, 1.964, 14.169], [6.797, 8.0, 7.379], [0.987, 3.364, 9.204], [1.538, 8.068, 5.791], [9.853, 0.628, 8.06], [2.889, 5.972, 6.12], [6.051, 10.086, 5.938], [1.612, 7.075, 11.818], [0.704, 1.877, 9.742], [4.785, 4.361, 5.215], [3.058, 9.83, 14.24], [0.153, 4.474, 10.016], [10.253, 3.075, 13.969], [0.067, 0.402, 9.505], [9.567, 6.902, 5.571], [6.822, 9.743, 13.029], [6.164, 0.436, 12.133], [5.297, 6.705, 15.798], [9.976, 4.324, 5.54], [4.895, 9.647, 8.26], [7.15, 6.618, 8.173], [6.222, 2.207, 5.378], [0.653, 5.827, 12.297], [1.155, 7.413, 10.311], [7.487, 4.775, 5.106], [0.604, 3.731, 7.664], [3.409, 4.463, 6.098], [5.507, 8.925, 6.941], [6.265, 3.812, 5.664], [3.813, 2.812, 10.197], [3.112, 6.642, 12.047], [0.049, 7.833, 7.961], [3.969, 6.0, 16.517], [2.859, 7.511, 6.56], [5.464, 6.254, 14.277], [9.984, 9.557, 5.96], [6.125, 0.168, 10.518], [9.77, 0.587, 6.453], [8.876, 3.634, 21.88], [1.884, 8.885, 21.887], [7.127, 10.299, 22.365], [3.627, 1.239, 23.894], [0.14, 4.78, 20.223], [3.618, 1.112, 17.943], [1.895, 3.506, 19.633], [5.378, 2.386, 23.468], [3.298, 7.751, 19.24], [8.933, 4.756, 18.31], [3.632, 8.93, 23.845], [10.451, 8.08, 16.085], [8.675, 2.105, 18.113], [1.88, 6.163, 22.077], [7.13, 6.49, 23.889], [0.044, 6.176, 16.692], [7.128, 5.048, 22.364], [1.879, 3.635, 21.883], [0.259, 7.553, 20.242], [5.382, 3.632, 21.881], [3.628, 10.298, 22.368], [8.525, 7.206, 18.805], [8.878, 8.883, 21.883], [7.16, 5.791, 18.398], [0.13, 6.489, 23.892], [5.377, 0.911, 22.079], [7.129, 1.24, 23.89], [1.913, 5.23, 18.331], [10.44, 6.202, 18.738], [2.102, 10.338, 18.141], [8.878, 2.386, 23.465], [3.63, 3.681, 23.839], [3.561, 10.028, 20.302], [1.881, 7.634, 23.469], [1.879, 0.913, 22.079], [0.128, 1.241, 23.892], [3.631, 6.488, 23.89], [3.7, 4.786, 20.214], [1.149, 2.57, 14.603], [5.39, 4.563, 18.199], [0.129, 10.3, 22.368], [3.629, 5.048, 22.363], [9.105, 8.878, 19.72], [0.324, 8.456, 18.043], [5.424, 3.282, 19.798], [3.871, 5.983, 18.572], [7.106, 4.712, 20.188], [3.641, 2.279, 19.7], [5.644, 2.133, 17.976], [5.38, 7.635, 23.465], [1.879, 2.386, 23.467], [0.128, 8.931, 23.843], [5.144, 8.899, 19.739], [8.846, 7.942, 14.995], [7.119, 2.102, 20.13], [8.879, 0.91, 22.077], [1.757, 8.98, 19.7], [5.377, 8.883, 21.88], [7.147, 0.797, 18.579], [7.116, 9.785, 20.139], [5.38, 6.16, 22.075], [0.221, 2.342, 19.778], [7.126, 8.932, 23.84], [1.697, 7.522, 15.11], [7.129, 3.683, 23.841], [5.306, 10.184, 18.227], [0.126, 3.682, 23.838], [0.129, 5.05, 22.365], [8.88, 7.635, 23.468], [8.88, 6.162, 22.077], [0.118, 10.218, 20.169], [8.914, 3.332, 19.754], [0.467, 9.7, 14.812], [0.131, 0.972, 18.115], [6.941, 3.722, 14.284], [3.076, 1.814, 13.779], [6.636, 1.374, 15.148], [8.733, 10.072, 18.107], [7.98, 6.003, 14.149], [1.977, 2.527, 17.775], [1.248, 8.442, 12.692], [4.628, 5.051, 12.477], [5.691, 7.071, 19.04], [1.716, 4.852, 15.736], [4.029, 1.327, 15.957], [9.933, 4.502, 14.641], [5.321, 8.274, 16.006], [3.787, 3.739, 14.597], [5.438, 3.241, 15.974], [5.247, 10.051, 14.84], [7.123, 1.747, 12.454], [9.22, 9.596, 12.829]]}, "structure_after_r2SCAN": {"cell_angstrom": [10.5, 10.5, 29.0], "elements": "O O O O O O Si O Si Si Si O O O O O Si Si Si O O O O O O Si Si Si O O O Si O O O O Si O O O O Si O O O O Si Si O O Si Si O O Si O O O O O Si Si Si Si O O O Si O O O Si O O Hf O O Hf Hf Hf O O O Hf O O O O Hf O O O Hf O O Hf O O O O Hf O Hf O O Hf O O O O O O Hf Hf Hf O Hf Hf O O O Hf Hf O Hf O O O Hf O Hf O O O O O O O O Hf Hf O O Hf O Dy O Dy O O Pr O O Pr O Pr O O O O Dy Dy O Pr", "tags": "01000110010010111010110110011101111010000110111101110000110000011010101022221112112112212212212122211122122221112211111112221112121121212122221111111111111111111111", "positions_angstrom": [[2.609, 7.785, 8.144], [6.602, 6.032, 16.239], [5.663, 5.964, 8.36], [4.306, 8.141, 6.195], [8.296, 1.01, 6.032], [6.51, 6.098, 11.754], [7.39, 2.265, 13.966], [8.242, 5.737, 7.355], [5.286, 4.387, 8.294], [7.909, 6.486, 11.123], [10.488, 8.053, 6.309], [6.395, 3.799, 7.285], [10.468, 3.274, 12.325], [2.153, 3.563, 5.575], [5.112, 3.808, 9.817], [1.271, 9.814, 9.263], [10.296, 4.683, 11.54], [8.825, 5.439, 5.869], [1.276, 8.233, 8.938], [3.838, 4.085, 7.632], [2.522, 3.602, 9.59], [8.636, 7.557, 12.07], [0.274, 1.742, 5.865], [3.625, 2.867, 11.752], [4.728, 0.758, 12.852], [6.728, 1.001, 6.362], [0.624, 3.317, 6.11], [1.733, 8.969, 14.076], [7.862, 6.902, 9.581], [9.684, 10.479, 10.756], [6.477, 1.127, 7.99], [5.413, 0.471, 9.053], [8.742, 5.108, 11.554], [4.131, 1.429, 9.388], [9.009, 2.022, 14.15], [6.797, 8.0, 7.379], [0.985, 3.369, 9.196], [1.538, 8.068, 5.791], [9.853, 0.628, 8.06], [2.889, 5.972, 6.12], [6.051, 10.086, 5.938], [1.612, 7.083, 11.778], [0.724, 1.879, 9.732], [4.785, 4.361, 5.215], [2.995, 9.915, 14.163], [0.167, 4.491, 10.006], [10.193, 3.139, 13.935], [0.064, 0.41, 9.503], [9.567, 6.902, 5.571], [6.78, 9.814, 13.028], [6.126, 0.491, 12.112], [5.222, 6.779, 15.61], [9.976, 4.324, 5.54], [4.895, 9.647, 8.26], [7.15, 6.618, 8.173], [6.222, 2.207, 5.378], [0.686, 5.822, 12.306], [1.15, 7.349, 10.266], [7.487, 4.775, 5.106], [0.604, 3.731, 7.664], [3.409, 4.463, 6.098], [5.507, 8.925, 6.941], [6.265, 3.812, 5.664], [3.797, 2.816, 10.159], [3.113, 6.673, 12.032], [0.049, 7.833, 7.961], [3.892, 6.053, 16.296], [2.859, 7.511, 6.56], [5.421, 6.347, 14.097], [9.984, 9.557, 5.96], [6.099, 0.198, 10.508], [9.77, 0.587, 6.453], [8.788, 3.714, 21.637], [1.795, 8.965, 21.644], [7.038, 10.379, 22.122], [3.538, 1.319, 23.651], [0.057, 4.858, 19.995], [3.514, 1.212, 17.763], [1.804, 3.592, 19.398], [5.29, 2.466, 23.225], [3.209, 7.86, 18.972], [8.83, 4.838, 18.095], [3.544, 9.01, 23.602], [10.333, 8.201, 15.925], [8.583, 2.2, 17.873], [1.791, 6.244, 21.834], [7.041, 6.57, 23.647], [-0.08, 6.303, 16.5], [7.04, 5.129, 22.121], [1.791, 3.716, 21.64], [0.179, 7.635, 20.008], [5.293, 3.712, 21.638], [3.539, 10.378, 22.126], [8.433, 7.291, 18.605], [8.79, 8.963, 21.641], [7.067, 5.889, 18.206], [0.042, 6.57, 23.649], [5.289, 0.992, 21.837], [7.04, 1.32, 23.647], [1.822, 5.305, 18.071], [10.339, 6.273, 18.518], [2.016, 10.414, 17.908], [8.789, 2.467, 23.222], [3.541, 3.761, 23.596], [3.483, 10.132, 20.051], [1.792, 7.714, 23.227], [1.79, 0.993, 21.836], [0.04, 1.321, 23.649], [3.542, 6.568, 23.647], [3.599, 4.887, 19.983], [1.086, 2.701, 14.62], [5.295, 4.649, 17.981], [0.04, 10.38, 22.125], [3.54, 5.129, 22.121], [9.024, 8.978, 19.467], [0.199, 8.605, 17.862], [5.338, 3.361, 19.574], [3.77, 6.078, 18.349], [7.007, 4.789, 19.966], [3.543, 2.375, 19.518], [5.524, 2.219, 17.8], [5.291, 7.716, 23.223], [1.79, 2.466, 23.225], [0.039, 9.011, 23.6], [5.057, 8.996, 19.475], [8.726, 8.065, 14.873], [7.039, 2.175, 19.895], [8.79, 0.99, 21.834], [1.67, 9.068, 19.461], [5.288, 8.964, 21.638], [7.059, 0.889, 18.314], [7.024, 9.885, 19.886], [5.291, 6.241, 21.832], [0.129, 2.429, 19.53], [7.038, 9.012, 23.597], [1.625, 7.604, 14.993], [7.04, 3.763, 23.599], [5.227, 10.256, 17.95], [0.037, 3.762, 23.596], [0.04, 5.13, 22.122], [8.791, 7.716, 23.226], [8.791, 6.242, 21.835], [0.034, 10.318, 19.935], [8.82, 3.398, 19.512], [0.397, 9.781, 14.635], [0.05, 1.054, 17.871], [6.867, 3.786, 14.197], [2.992, 1.895, 13.709], [6.595, 1.459, 15.14], [8.644, 10.163, 17.849], [7.9, 6.056, 14.016], [1.909, 2.592, 17.583], [1.228, 8.485, 12.578], [4.61, 5.054, 12.37], [5.59, 7.146, 18.848], [1.649, 5.039, 15.494], [3.95, 1.464, 15.784], [9.817, 4.592, 14.51], [5.227, 8.33, 15.894], [3.707, 3.864, 14.43], [5.337, 3.385, 15.832], [5.178, 10.151, 14.797], [7.089, 1.8, 12.424], [9.147, 9.621, 12.791]]}, "notes_on_the_results": {"known_limit": "Where our DFT code holds a lanthanide's 4f shell in the core, it uses pslibrary's PAW files with an added f projector. That projector was set by agreement with VASP, so a repeat in VASP isn't wholly independent. "}, "run_times": ["melt and quench of 2 cells with the learned potential PET-MAD, 64 runs (164 atoms): 3,172 to 6,674 s each on 4 vCPUs (AMD EPYC, Intel Xeon).", "r²SCAN relaxation in our DFT code, 128 runs (164 atoms): 151 to 1,107 s each on 16 vCPUs (AMD EPYC, Intel Xeon).", "HSE06 single point in our DFT code, 4 runs (164 atoms): 592 to 872 s each on 16 vCPUs (AMD EPYC, Intel Xeon)."]}